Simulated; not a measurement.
{"series": "Core levels after adsorption of MoO2Cl2 on bare silicides and aluminides", "what_changes": "the compound", "about": "These values are gathered from the members' own records, and the series may have further members that aren't given here. A pair of members is compared in the methods that have both. The methods disagree on it if two put it in opposite orders, each by more than any stated margin, and it's otherwise too close to tell if one is within that margin. Signs are counted likewise. A percentage is null where the mean size is within the margin. Agreement between methods doesn't show that they're right.", "quantities": [{"quantity": "Mo 3d5/2 binding energy from the Fermi level, in eV", "methods_and_checks": ["Plane-wave PAW DFT in VASP 6.6.1, as the difference of total energies with and without a core hole, corrected on a surface for the hole's periodic images. Each functional takes the same structure, which r²SCAN+rVV10 in our DFT code relaxed, mostly from a learned potential's proposal. Each element's binding energies are tied to one measured line, so the functionals' agreement on their size shows little, and it's their changes between members that test them. The runs have a frozen core, and on our test molecules r²SCAN's 2p shifts of Al, Si, P and S were on average 6 to 7% larger than all-electron PySCF's, by up to 0.6 eV, and some metals' were off by as large a share or more. A small shift whose initial- and final-state parts nearly cancel can be off by a larger one. A member with unlike atoms of an element gives the sort that its note names. Unless the quantity names an element, that atom can be of another element from one member to the next, as the one that binds comes first. Outside metals each face has its own zero, its vacuum level, so a change of binding energy between faces includes that of their potentials, and spectra wouldn't show it as it stands. Members can differ in their site and coverage, and their own records have the known errors."], "members": [{"member": "bare C54-TiSi₂(001)", "note": "3d5/2 of Mo in MoO2Cl2, bonded to 2 O and 2 Cl, and to 2 Si and Ti of the surface; its own record has a doubt; its sort is unchecked against measurements", "r²SCAN": 228.4, "RPBE": 228.32, "PBEsol": 228.31}, {"member": "bare CoSi₂(111), ending in a Si–Co–Si trilayer", "note": "3d5/2 of Mo in MoO2Cl2, bonded to 2 O and 2 Cl, and to 3 Co and 2 Si of the surface; its own record has a doubt; its sort is unchecked against measurements", "r²SCAN": 228.58, "RPBE": 228.48, "PBEsol": 228.47}, {"member": "bare NiSi(010), in the setting Pnma, whose b is the shortest axis", "note": "3d5/2 of Mo in MoO2Cl2, bonded to 2 O and 2 Cl, and to 2 Si and 2 Ni of the surface; its sort is unchecked against measurements", "r²SCAN": 228.84, "RPBE": 228.72, "PBEsol": 228.71}, {"member": "bare NiAl(110)", "note": "3d5/2 of Mo in MoO2Cl2, bonded to 2 O and 2 Cl, and to Ni of the surface; its sort is unchecked against measurements", "r²SCAN": 229.26, "RPBE": 229.11, "PBEsol": 229.09}, {"member": "bare RuAl(110)", "note": "3d5/2 of Mo in MoO2Cl2, bonded to 2 O and 2 Cl, and to 2 Ru and Al of the surface; its own record has a doubt; its sort is unchecked against measurements", "r²SCAN": 229.46, "RPBE": 229.31, "PBEsol": 229.28}], "agreement": {"margin": 0.1, "all methods": {"on_each_member's_sign": {"agree": 5, "disagree": 0}, "on_each_pair's_order": {"agree": 10, "disagree": 0}}, "RPBE against r²SCAN": {"on_each_member's_sign": {"agree": 5, "disagree": 0}, "on_each_pair's_order": {"agree": 10, "disagree": 0}, "mean_difference": -0.12, "mean_absolute_difference_as_percent_of_the_mean_size": 0.1, "mean_absolute_difference_in_changes_between_members_as_percent_of_their_mean_size": 6.8}, "PBEsol against r²SCAN": {"on_each_member's_sign": {"agree": 5, "disagree": 0}, "on_each_pair's_order": {"agree": 10, "disagree": 0}, "mean_difference": -0.136, "mean_absolute_difference_as_percent_of_the_mean_size": 0.1, "mean_absolute_difference_in_changes_between_members_as_percent_of_their_mean_size": 8.6}}}, {"quantity": "shift from free MoO2Cl2's Mo bonded to 2 O and 2 Cl, in eV", "methods_and_checks": ["Plane-wave PAW DFT in VASP 6.6.1, as the difference of total energies with and without a core hole, corrected on a surface for the hole's periodic images. Each functional takes the same structure, which r²SCAN+rVV10 in our DFT code relaxed, mostly from a learned potential's proposal. Each element's binding energies are tied to one measured line, so the functionals' agreement on their size shows little, and it's their changes between members that test them. The runs have a frozen core, and on our test molecules r²SCAN's 2p shifts of Al, Si, P and S were on average 6 to 7% larger than all-electron PySCF's, by up to 0.6 eV, and some metals' were off by as large a share or more. A small shift whose initial- and final-state parts nearly cancel can be off by a larger one. A member with unlike atoms of an element gives the sort that its note names. Unless the quantity names an element, that atom can be of another element from one member to the next, as the one that binds comes first. Outside metals each face has its own zero, its vacuum level, so a change of binding energy between faces includes that of their potentials, and spectra wouldn't show it as it stands. Members can differ in their site and coverage, and their own records have the known errors."], "members": [{"member": "bare C54-TiSi₂(001)", "note": "3d5/2 of Mo in MoO2Cl2, bonded to 2 O and 2 Cl, and to 2 Si and Ti of the surface; counted from free MoO2Cl2's Mo bonded to 2 O and 2 Cl; its own record has a doubt; its sort is unchecked against measurements", "r²SCAN": -7.46, "RPBE": -7.17, "PBEsol": -6.99}, {"member": "bare CoSi₂(111), ending in a Si–Co–Si trilayer", "note": "3d5/2 of Mo in MoO2Cl2, bonded to 2 O and 2 Cl, and to 3 Co and 2 Si of the surface; counted from free MoO2Cl2's Mo bonded to 2 O and 2 Cl; its own record has a doubt; its sort is unchecked against measurements", "r²SCAN": -5.75, "RPBE": -5.61, "PBEsol": -5.47}, {"member": "bare NiSi(010), in the setting Pnma, whose b is the shortest axis", "note": "3d5/2 of Mo in MoO2Cl2, bonded to 2 O and 2 Cl, and to 2 Si and 2 Ni of the surface; counted from free MoO2Cl2's Mo bonded to 2 O and 2 Cl; its sort is unchecked against measurements", "r²SCAN": -6.06, "RPBE": -5.9, "PBEsol": -5.7}, {"member": "bare NiAl(110)", "note": "3d5/2 of Mo in MoO2Cl2, bonded to 2 O and 2 Cl, and to Ni of the surface; counted from free MoO2Cl2's Mo bonded to 2 O and 2 Cl; its sort is unchecked against measurements", "r²SCAN": -5.53, "RPBE": -5.43, "PBEsol": -5.24}, {"member": "bare RuAl(110)", "note": "3d5/2 of Mo in MoO2Cl2, bonded to 2 O and 2 Cl, and to 2 Ru and Al of the surface; counted from free MoO2Cl2's Mo bonded to 2 O and 2 Cl; its own record has a doubt; its sort is unchecked against measurements", "r²SCAN": -5.41, "RPBE": -5.26, "PBEsol": -5.06}], "agreement": {"margin": 0.1, "all methods": {"on_each_member's_sign": {"agree": 5, "disagree": 0}, "on_each_pair's_order": {"agree": 10, "disagree": 0}}, "RPBE against r²SCAN": {"on_each_member's_sign": {"agree": 5, "disagree": 0}, "on_each_pair's_order": {"agree": 10, "disagree": 0}, "mean_difference": 0.168, "mean_absolute_difference_as_percent_of_the_mean_size": 2.8, "mean_absolute_difference_in_changes_between_members_as_percent_of_their_mean_size": 8.6}, "PBEsol against r²SCAN": {"on_each_member's_sign": {"agree": 5, "disagree": 0}, "on_each_pair's_order": {"agree": 10, "disagree": 0}, "mean_difference": 0.35, "mean_absolute_difference_as_percent_of_the_mean_size": 5.8, "mean_absolute_difference_in_changes_between_members_as_percent_of_their_mean_size": 9.7}}}, {"quantity": "Cl 2p3/2 binding energy from the Fermi level, in eV", "methods_and_checks": ["Plane-wave PAW DFT in VASP 6.6.1, as the difference of total energies with and without a core hole, corrected on a surface for the hole's periodic images. Each functional takes the same structure, which r²SCAN+rVV10 in our DFT code relaxed, mostly from a learned potential's proposal. Each element's binding energies are tied to one measured line, so the functionals' agreement on their size shows little, and it's their changes between members that test them. The runs have a frozen core, and on our test molecules r²SCAN's 2p shifts of Al, Si, P and S were on average 6 to 7% larger than all-electron PySCF's, by up to 0.6 eV, and some metals' were off by as large a share or more. A small shift whose initial- and final-state parts nearly cancel can be off by a larger one. A member with unlike atoms of an element gives the sort that its note names. Unless the quantity names an element, that atom can be of another element from one member to the next, as the one that binds comes first. Outside metals each face has its own zero, its vacuum level, so a change of binding energy between faces includes that of their potentials, and spectra wouldn't show it as it stands. Members can differ in their site and coverage, and their own records have the known errors."], "members": [{"member": "bare C54-TiSi₂(001)", "note": "2p3/2 of Cl in MoO2Cl2, bonded to Mo, and to Ti of the surface; its own record has a doubt; its sort is unchecked against measurements", "r²SCAN": 198.61, "RPBE": 198.62, "PBEsol": 198.69}, {"member": "bare CoSi₂(111), ending in a Si–Co–Si trilayer", "note": "2p3/2 of Cl in MoO2Cl2, bonded to Mo, and to Si of the surface; its own record has a doubt; its sort is unchecked against measurements", "r²SCAN": 198.39, "RPBE": 198.43, "PBEsol": 198.47}, {"member": "bare NiSi(010), in the setting Pnma, whose b is the shortest axis", "note": "2p3/2 of Cl in MoO2Cl2, bonded to Mo, and to Si of the surface; its sort is unchecked against measurements", "r²SCAN": 198.94, "RPBE": 198.96, "PBEsol": 199.0}, {"member": "bare NiAl(110)", "note": "2p3/2 of Cl in MoO2Cl2, bonded to Mo, and to Al of the surface; its sort is unchecked against measurements", "r²SCAN": 198.49, "RPBE": 198.53, "PBEsol": 198.56}, {"member": "bare RuAl(110)", "note": "2p3/2 of Cl in MoO2Cl2, bonded to Mo, and to Al and 2 Ru of the surface; its own record has a doubt; its sort is unchecked against measurements", "r²SCAN": 199.2, "RPBE": 199.21, "PBEsol": 199.27}], "agreement": {"margin": 0.1, "all methods": {"on_each_member's_sign": {"agree": 5, "disagree": 0}, "on_each_pair's_order": {"agree": 8, "disagree": 0, "too_close_to_tell": 2}}, "RPBE against r²SCAN": {"on_each_member's_sign": {"agree": 5, "disagree": 0}, "on_each_pair's_order": {"agree": 8, "disagree": 0, "too_close_to_tell": 2}, "mean_difference": 0.024, "mean_absolute_difference_as_percent_of_the_mean_size": 0.0, "mean_absolute_difference_in_changes_between_members_as_percent_of_their_mean_size": 4.3}, "PBEsol against r²SCAN": {"on_each_member's_sign": {"agree": 5, "disagree": 0}, "on_each_pair's_order": {"agree": 9, "disagree": 0, "too_close_to_tell": 1}, "mean_difference": 0.072, "mean_absolute_difference_as_percent_of_the_mean_size": 0.0, "mean_absolute_difference_in_changes_between_members_as_percent_of_their_mean_size": 2.4}}}, {"quantity": "shift from free MoO2Cl2's Cl bonded to Mo, in eV", "methods_and_checks": ["Plane-wave PAW DFT in VASP 6.6.1, as the difference of total energies with and without a core hole, corrected on a surface for the hole's periodic images. Each functional takes the same structure, which r²SCAN+rVV10 in our DFT code relaxed, mostly from a learned potential's proposal. Each element's binding energies are tied to one measured line, so the functionals' agreement on their size shows little, and it's their changes between members that test them. The runs have a frozen core, and on our test molecules r²SCAN's 2p shifts of Al, Si, P and S were on average 6 to 7% larger than all-electron PySCF's, by up to 0.6 eV, and some metals' were off by as large a share or more. A small shift whose initial- and final-state parts nearly cancel can be off by a larger one. A member with unlike atoms of an element gives the sort that its note names. Unless the quantity names an element, that atom can be of another element from one member to the next, as the one that binds comes first. Outside metals each face has its own zero, its vacuum level, so a change of binding energy between faces includes that of their potentials, and spectra wouldn't show it as it stands. Members can differ in their site and coverage, and their own records have the known errors."], "members": [{"member": "bare C54-TiSi₂(001)", "note": "2p3/2 of Cl in MoO2Cl2, bonded to Mo, and to Ti of the surface; counted from free MoO2Cl2's Cl bonded to Mo; its own record has a doubt; its sort is unchecked against measurements", "r²SCAN": -4.17, "RPBE": -4.15, "PBEsol": -4.04}, {"member": "bare CoSi₂(111), ending in a Si–Co–Si trilayer", "note": "2p3/2 of Cl in MoO2Cl2, bonded to Mo, and to Si of the surface; counted from free MoO2Cl2's Cl bonded to Mo; its own record has a doubt; its sort is unchecked against measurements", "r²SCAN": -2.86, "RPBE": -2.94, "PBEsol": -2.9}, {"member": "bare NiSi(010), in the setting Pnma, whose b is the shortest axis", "note": "2p3/2 of Cl in MoO2Cl2, bonded to Mo, and to Si of the surface; counted from free MoO2Cl2's Cl bonded to Mo; its sort is unchecked against measurements", "r²SCAN": -2.89, "RPBE": -2.93, "PBEsol": -2.84}, {"member": "bare NiAl(110)", "note": "2p3/2 of Cl in MoO2Cl2, bonded to Mo, and to Al of the surface; counted from free MoO2Cl2's Cl bonded to Mo; its sort is unchecked against measurements", "r²SCAN": -3.23, "RPBE": -3.28, "PBEsol": -3.19}, {"member": "bare RuAl(110)", "note": "2p3/2 of Cl in MoO2Cl2, bonded to Mo, and to Al and 2 Ru of the surface; counted from free MoO2Cl2's Cl bonded to Mo; its own record has a doubt; its sort is unchecked against measurements", "r²SCAN": -2.6, "RPBE": -2.64, "PBEsol": -2.5}], "agreement": {"margin": 0.1, "all methods": {"on_each_member's_sign": {"agree": 5, "disagree": 0}, "on_each_pair's_order": {"agree": 9, "disagree": 0, "too_close_to_tell": 1}}, "RPBE against r²SCAN": {"on_each_member's_sign": {"agree": 5, "disagree": 0}, "on_each_pair's_order": {"agree": 9, "disagree": 0, "too_close_to_tell": 1}, "mean_difference": -0.038, "mean_absolute_difference_as_percent_of_the_mean_size": 1.5, "mean_absolute_difference_in_changes_between_members_as_percent_of_their_mean_size": 6.0}, "PBEsol against r²SCAN": {"on_each_member's_sign": {"agree": 5, "disagree": 0}, "on_each_pair's_order": {"agree": 9, "disagree": 0, "too_close_to_tell": 1}, "mean_difference": 0.056, "mean_absolute_difference_as_percent_of_the_mean_size": 2.3, "mean_absolute_difference_in_changes_between_members_as_percent_of_their_mean_size": 11.4}}}, {"quantity": "O 1s binding energy from the Fermi level, in eV", "methods_and_checks": ["Plane-wave PAW DFT in VASP 6.6.1, as the difference of total energies with and without a core hole, corrected on a surface for the hole's periodic images. Each functional takes the same structure, which r²SCAN+rVV10 in our DFT code relaxed, mostly from a learned potential's proposal. Each element's binding energies are tied to one measured line, so the functionals' agreement on their size shows little, and it's their changes between members that test them. The runs have a frozen core, and on our test molecules r²SCAN's 2p shifts of Al, Si, P and S were on average 6 to 7% larger than all-electron PySCF's, by up to 0.6 eV, and some metals' were off by as large a share or more. A small shift whose initial- and final-state parts nearly cancel can be off by a larger one. A member with unlike atoms of an element gives the sort that its note names. Unless the quantity names an element, that atom can be of another element from one member to the next, as the one that binds comes first. Outside metals each face has its own zero, its vacuum level, so a change of binding energy between faces includes that of their potentials, and spectra wouldn't show it as it stands. Members can differ in their site and coverage, and their own records have the known errors."], "members": [{"member": "bare C54-TiSi₂(001)", "note": "1s of O in MoO2Cl2, bonded to Mo, and to Si and Ti of the surface; its own record has a doubt; its sort is unchecked against measurements", "r²SCAN": 530.03, "RPBE": 530.03, "PBEsol": 530.24}, {"member": "bare CoSi₂(111), ending in a Si–Co–Si trilayer", "note": "1s of O in MoO2Cl2, bonded to Mo, and to Si and Co of the surface; its own record has a doubt; its sort is unchecked against measurements", "r²SCAN": 530.33, "RPBE": 530.37, "PBEsol": 530.58}, {"member": "bare NiSi(010), in the setting Pnma, whose b is the shortest axis", "note": "1s of O in MoO2Cl2, bonded to Mo, and to Si of the surface; its sort is unchecked against measurements", "r²SCAN": 530.01, "RPBE": 530.06, "PBEsol": 530.24}, {"member": "bare NiAl(110)", "note": "1s of O in MoO2Cl2, bonded to Mo, and to Al of the surface; its sort is unchecked against measurements", "r²SCAN": 529.94, "RPBE": 529.97, "PBEsol": 530.16}, {"member": "bare RuAl(110)", "note": "1s of O in MoO2Cl2, bonded to Mo, and to Al and Ru of the surface; its own record has a doubt; its sort is unchecked against measurements", "r²SCAN": 530.13, "RPBE": 530.18, "PBEsol": 530.39}], "agreement": {"margin": 0.1, "all methods": {"on_each_member's_sign": {"agree": 5, "disagree": 0}, "on_each_pair's_order": {"agree": 6, "disagree": 0, "too_close_to_tell": 4}}, "RPBE against r²SCAN": {"on_each_member's_sign": {"agree": 5, "disagree": 0}, "on_each_pair's_order": {"agree": 6, "disagree": 0, "too_close_to_tell": 4}, "mean_difference": 0.034, "mean_absolute_difference_as_percent_of_the_mean_size": 0.0, "mean_absolute_difference_in_changes_between_members_as_percent_of_their_mean_size": 13.3}, "PBEsol against r²SCAN": {"on_each_member's_sign": {"agree": 5, "disagree": 0}, "on_each_pair's_order": {"agree": 6, "disagree": 0, "too_close_to_tell": 4}, "mean_difference": 0.234, "mean_absolute_difference_as_percent_of_the_mean_size": 0.0, "mean_absolute_difference_in_changes_between_members_as_percent_of_their_mean_size": 14.4}}}, {"quantity": "shift from free MoO2Cl2's O bonded to Mo, in eV", "methods_and_checks": ["Plane-wave PAW DFT in VASP 6.6.1, as the difference of total energies with and without a core hole, corrected on a surface for the hole's periodic images. Each functional takes the same structure, which r²SCAN+rVV10 in our DFT code relaxed, mostly from a learned potential's proposal. Each element's binding energies are tied to one measured line, so the functionals' agreement on their size shows little, and it's their changes between members that test them. The runs have a frozen core, and on our test molecules r²SCAN's 2p shifts of Al, Si, P and S were on average 6 to 7% larger than all-electron PySCF's, by up to 0.6 eV, and some metals' were off by as large a share or more. A small shift whose initial- and final-state parts nearly cancel can be off by a larger one. A member with unlike atoms of an element gives the sort that its note names. Unless the quantity names an element, that atom can be of another element from one member to the next, as the one that binds comes first. Outside metals each face has its own zero, its vacuum level, so a change of binding energy between faces includes that of their potentials, and spectra wouldn't show it as it stands. Members can differ in their site and coverage, and their own records have the known errors."], "members": [{"member": "bare C54-TiSi₂(001)", "note": "1s of O in MoO2Cl2, bonded to Mo, and to Si and Ti of the surface; counted from free MoO2Cl2's O bonded to Mo; its own record has a doubt; its sort is unchecked against measurements", "r²SCAN": -4.6, "RPBE": -4.56, "PBEsol": -4.38}, {"member": "bare CoSi₂(111), ending in a Si–Co–Si trilayer", "note": "1s of O in MoO2Cl2, bonded to Mo, and to Si and Co of the surface; counted from free MoO2Cl2's O bonded to Mo; its own record has a doubt; its sort is unchecked against measurements", "r²SCAN": -2.77, "RPBE": -2.82, "PBEsol": -2.68}, {"member": "bare NiSi(010), in the setting Pnma, whose b is the shortest axis", "note": "1s of O in MoO2Cl2, bonded to Mo, and to Si of the surface; counted from free MoO2Cl2's O bonded to Mo; its sort is unchecked against measurements", "r²SCAN": -3.66, "RPBE": -3.66, "PBEsol": -3.49}, {"member": "bare NiAl(110)", "note": "1s of O in MoO2Cl2, bonded to Mo, and to Al of the surface; counted from free MoO2Cl2's O bonded to Mo; its sort is unchecked against measurements", "r²SCAN": -3.63, "RPBE": -3.66, "PBEsol": -3.5}, {"member": "bare RuAl(110)", "note": "1s of O in MoO2Cl2, bonded to Mo, and to Al and Ru of the surface; counted from free MoO2Cl2's O bonded to Mo; its own record has a doubt; its sort is unchecked against measurements", "r²SCAN": -3.52, "RPBE": -3.49, "PBEsol": -3.28}], "agreement": {"margin": 0.1, "all methods": {"on_each_member's_sign": {"agree": 5, "disagree": 0}, "on_each_pair's_order": {"agree": 9, "disagree": 0, "too_close_to_tell": 1}}, "RPBE against r²SCAN": {"on_each_member's_sign": {"agree": 5, "disagree": 0}, "on_each_pair's_order": {"agree": 9, "disagree": 0, "too_close_to_tell": 1}, "mean_difference": -0.002, "mean_absolute_difference_as_percent_of_the_mean_size": 0.8, "mean_absolute_difference_in_changes_between_members_as_percent_of_their_mean_size": 6.3}, "PBEsol against r²SCAN": {"on_each_member's_sign": {"agree": 5, "disagree": 0}, "on_each_pair's_order": {"agree": 9, "disagree": 0, "too_close_to_tell": 1}, "mean_difference": 0.17, "mean_absolute_difference_as_percent_of_the_mean_size": 4.7, "mean_absolute_difference_in_changes_between_members_as_percent_of_their_mean_size": 10.3}}}, {"quantity": "shift from the substrate's own line, of a surface atom that the species has changed, in eV", "methods_and_checks": ["Plane-wave PAW DFT in VASP 6.6.1, as the difference of total energies with and without a core hole, corrected on a surface for the hole's periodic images. Each functional takes the same structure, which r²SCAN+rVV10 in our DFT code relaxed, mostly from a learned potential's proposal. Each element's binding energies are tied to one measured line, so the functionals' agreement on their size shows little, and it's their changes between members that test them. The runs have a frozen core, and on our test molecules r²SCAN's 2p shifts of Al, Si, P and S were on average 6 to 7% larger than all-electron PySCF's, by up to 0.6 eV, and some metals' were off by as large a share or more. A small shift whose initial- and final-state parts nearly cancel can be off by a larger one. A member with unlike atoms of an element gives the sort that its note names. Unless the quantity names an element, that atom can be of another element from one member to the next, as the one that binds comes first. Outside metals each face has its own zero, its vacuum level, so a change of binding energy between faces includes that of their potentials, and spectra wouldn't show it as it stands. Members can differ in their site and coverage, and their own records have the known errors."], "members": [{"member": "bare C54-TiSi₂(001)", "note": "2p3/2 of surface Ti bonded to 8 Si, and to O of the species; its own record has a doubt; its sort is unchecked against measurements", "r²SCAN": 0.82, "RPBE": 0.76, "PBEsol": 0.75}, {"member": "bare CoSi₂(111), ending in a Si–Co–Si trilayer", "note": "2p3/2 of surface Co bonded to 6 Si, and to O and Mo of the species; its own record has a doubt; its sort is unchecked against measurements", "r²SCAN": -0.06, "RPBE": -0.08, "PBEsol": -0.06}, {"member": "bare NiSi(010), in the setting Pnma, whose b is the shortest axis", "note": "2p3/2 of surface Ni bonded to 4 Si, and to Cl and Mo of the species; its sort is unchecked against measurements", "r²SCAN": -0.84, "RPBE": -0.81, "PBEsol": -0.79}, {"member": "bare NiAl(110)", "note": "2p3/2 of surface Ni bonded to 6 Al and 4 Ni, and to Mo of the species; its sort is unchecked against measurements", "r²SCAN": 0.59, "RPBE": 0.52, "PBEsol": 0.5}, {"member": "bare RuAl(110)", "note": "3d5/2 of surface Ru bonded to 6 Al and 4 Ru, and to O and Mo of the species; its own record has a doubt; its sort is unchecked against measurements", "r²SCAN": 0.55, "RPBE": 0.52, "PBEsol": 0.52}], "agreement": {"margin": 0.1, "all methods": {"on_each_member's_sign": {"agree": 4, "disagree": 0, "too_close_to_tell": 1}, "on_each_pair's_order": {"agree": 9, "disagree": 0, "too_close_to_tell": 1}}, "RPBE against r²SCAN": {"on_each_member's_sign": {"agree": 4, "disagree": 0, "too_close_to_tell": 1}, "on_each_pair's_order": {"agree": 9, "disagree": 0, "too_close_to_tell": 1}, "mean_difference": -0.03, "mean_absolute_difference_as_percent_of_the_mean_size": 7.3, "mean_absolute_difference_in_changes_between_members_as_percent_of_their_mean_size": 6.0}, "PBEsol against r²SCAN": {"on_each_member's_sign": {"agree": 4, "disagree": 0, "too_close_to_tell": 1}, "on_each_pair's_order": {"agree": 9, "disagree": 0, "too_close_to_tell": 1}, "mean_difference": -0.028, "mean_absolute_difference_as_percent_of_the_mean_size": 8.4, "mean_absolute_difference_in_changes_between_members_as_percent_of_their_mean_size": 8.8}}}]}